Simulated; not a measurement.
{"formula": "Ba3NiSb2O9", "space_group": "P6_3/mmc", "property": "magnetic ground state among collinear orders", "method": {"name": "r²SCAN+U (U = 2.4 eV on Ni)", "program": "dft", "known_error": "On oxides and halides with a U in our tests, it told rightly whether a magnet has a net moment or is an antiferromagnet in 158 of 184, missed measured ordered moments by 0.3 μB on average, and gave an order to 10 of 11 that really have none. Its competing phases and elements may have used one too. Put on one zero, their energies agreed within 0.13 meV per atom in nine of ten, but about one magnetic run in fifty ended in another state."}, "notes": ["The moments are spins alone, and a site's is that within a sphere whose radius is about 0.4 of its atom's shortest bond.", "The values with spin–orbit coupling rest on a further run, with no atom moved and the spins started along c. All the others leave it out.", "In our tests on oxides of divalent Mn or Ni, the gap in r²SCAN with a U was mostly too narrow, by up to 1.8 eV."], "caution": "Some of these results are doubtful; see the notes after them.", "structure": {"cell": {"a": 5.85, "c": 14.449}, "sites": [["Ba", "2b", 0, 0, 0.25], ["Ba", "4f", "1/3", "2/3", 0.0876], ["Ni", "2a", 0, 0, 0], ["Sb", "4f", "1/3", "2/3", 0.6513], ["O", "6h", 0.5183, 0.0366, 0.25], ["O", "12k", 0.1689, 0.3378, 0.5838]], "relaxed_in": "r²SCAN+U (U = 2.4 eV on Ni)", "starting_structure": "a calculated one from the Materials Project"}, "values": {"magnetic_order": "antiferromagnetic", "kind_of_order_is_decided_in_this_method": true, "net_moment_μB_per_formula_unit": 0.0, "site_moments_μB": {"Ni": [1.73, -1.73]}, "with_spin_orbit": {"sizes_of_spin_moments_μB": {"Ni": 1.73}}, "without_it_on_the_same_k_points": {"sizes_of_spin_moments_μB": {"Ni": 1.73}}, "list_of_orders": [{"order": "the ground state's order (spins opposed in 2/3 of the Ni–Ni pairs at 5.85 Å and all at 7.22 Å)", "energy_meV_per_magnetic_atom": -9.7}, {"order": "spins opposed in 2/3 of the Ni–Ni pairs at 5.85 Å and half at 7.22 Å", "energy_meV_per_magnetic_atom": -9.5}, {"order": "spins opposed in 2/3 of the Ni–Ni pairs at 5.85 Å and none at 7.22 Å", "energy_meV_per_magnetic_atom": -9.4}, {"order": "spins opposed in none of the Ni–Ni pairs at 5.85 Å and all at 7.22 Å", "energy_meV_per_magnetic_atom": -0.5}, {"order": "parallel spins", "energy_meV_per_magnetic_atom": 0}]}, "ground_state": {"method": "r²SCAN+U", "program": "dft", "energy_above_hull_meV_per_atom": 0}, "notes_on_the_results": {"notes": ["By their coarse meshes of k-points, the list's energies can be several meV off.", "Spins are opposed in 2/3 of the Ni–Ni pairs at 5.85 Å and in all at 7.22 Å. The spins form alternating (102) layers, 4.1 Å apart.", "This is the lowest state found from seven collinear starts. The list's distances and energies, per Ni, are from rougher runs with fewer k-points, on the structure relaxed from parallel spins. With the full k-points, and relaxed only where that promised a gain, this state lies 9.6 meV per Ni below parallel spins. Relaxing this order promised next to no gain, so its structure is the one to which the parallel start relaxed. The list leaves out further states, from −0.2 up.", "By our own fit to the orders' energies, the Ni–Ni pairs at 5.85 Å favour opposed spins, yet this order has 1/3 of them parallel. So a non-collinear order, which this search leaves out, is likely to be lower."]}}